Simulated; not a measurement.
{"formula": "Ca4TiSn3Si4O20", "space_group": "P-1", "property": "Bader charges", "method": {"name": "r²SCAN, with Bader's analysis of the density", "program": "our DFT code", "known_error": "In our tests on over 100 crystals, our DFT code's and VASP's mean charges of an element differed by 0.01 e in the median, and by about 0.3 e at most, in perchlorates, where our DFT code's match a calculation with all the electrons."}, "notes": ["Sites are numbered by element in the order of the structure's list, and are given only where an element's atoms differ by 0.05 e or more.", "A Bader charge is not an oxidation state: in a salt it's usually smaller, and in an alloy it also counts how the atoms share the space.", "Our own script averages the atoms' charges, and gives any maximum of the density on a bond between two like atoms of a non-metal or metalloid to those atoms.", "The values leave out spin–orbit coupling.", "The remaining notes are on the crystal's structure and ground state.", "In a wide-gap oxide of Ti, V, Nb, Ta, Mo or W, the gap in r²SCAN is typically 0 to 15% below the measured edge of absorption, by our tests."], "values": {"mean_charges_e": {"Ca": 1.65, "Ti": 2.4, "Sn": 2.65, "Si": 3.31, "O": -1.51}, "charges_of_unlike_sites_e": {"O1": -1.57, "O2": -1.55, "O3": -1.26, "O4": -1.57, "O5": -1.57, "O6": -1.54, "O7": -1.57, "O8": -1.33, "O9": -1.57, "O10": -1.56}, "mean_basin_volumes_Å3": {"Ca": 12.1, "Ti": 6.8, "Sn": 9.5, "Si": 2.8, "O": 14.6}}, "structure": {"cell": {"a": 6.658, "b": 7.944, "c": 7.902, "alpha": 67.85, "beta": 86.32, "gamma": 86.91}, "sites": [["Ca", "2i", 0.1036, 0.5569, 0.223], ["Ca", "2i", 0.373, 0.9601, 0.2853], ["Ti", "1a", 0, 0, 0], ["Sn", "1h", 0.5, 0.5, 0.5], ["Sn", "2i", 0.2491, 0.7506, 0.7521], ["Si", "2i", 0.1252, 0.1924, 0.5571], ["Si", "2i", 0.3745, 0.3048, 0.9438], ["O", "2i", 0.03, 0.2343, 0.3591], ["O", "2i", 0.0423, 0.8577, 0.2705], ["O", "2i", 0.1196, 0.8013, 0.9593], ["O", "2i", 0.2071, 0.473, 0.9015], ["O", "2i", 0.2135, 0.3899, 0.5326], ["O", "2i", 0.2704, 0.1128, 0.9724], ["O", "2i", 0.2952, 0.0277, 0.5956], ["O", "2i", 0.3768, 0.7119, 0.5386], ["O", "2i", 0.4508, 0.6505, 0.2225], ["O", "2i", 0.472, 0.264, 0.14]], "relaxed_in": "r²SCAN", "starting_structure": "a calculated one from the Materials Project"}, "ground_state": {"method": "r²SCAN", "program": "our DFT code", "energy_above_hull_meV_per_atom": 1, "magnetic_order": "none"}, "run_times": {"this_property": ["Our DFT code, r²SCAN single point with Bader charges (32 atoms, 120 k-points): 30 s on 16 vCPUs (AMD EPYC)."]}}